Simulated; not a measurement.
{"formula": "V4C2SbS", "space_group": "P-6m2", "property": "electric field gradients and quadrupole couplings", "method": {"name": "r²SCAN", "program": "dft", "known_error": "In our tests on 74 crystals, none a known magnet or with a U, 83 quadrupole couplings lay typically 10% from the measured ones, but small ones can be far off, and in four salts with nearly degenerate d orbitals Fe's Mössbauer splittings were mostly 1.6 to 3 times too large."}, "notes": ["The gradients are for atoms at rest. Vzz is the tensor's principal value of largest size. A coupling is the size of eQVzz/h, for the isotope's tabulated quadrupole moment Q (Stone, IAEA, INDC(NDS)-0833, 2021). A site's number counts its element's sites in the structure's order.", "Spin–orbit coupling is left out, which can move the gradients at and beside Sb. In our tests it moved some heavy elements' by next to nothing, and Bi's in Bi₂Se₃ by over half.", "The gradients are those of the magnetic state, whose order, uneven filling of the orbitals or slight distortion can give a site a gradient or an asymmetry that the structure's symmetry forbids. Where it makes a site's atoms differ, the largest is given. An NQR line leaves out the hyperfine field of that order, which would split it.", "The remaining notes are on the crystal's structure and ground state.", "r²SCAN can give a metal moments that are too large, or that the real one lacks, and can choose the wrong order."], "caution": "Some of these results are doubtful; see the notes after them.", "structure": {"cell": {"a": 3.148, "c": 11.583}, "sites": [["V", "2g", 0, 0, 0.3596], ["V", "2h", "1/3", "2/3", 0.1885], ["C", "2i", "2/3", "1/3", 0.2694], ["Sb", "1a", 0, 0, 0], ["S", "1d", "1/3", "2/3", 0.5]], "relaxed_in": "r²SCAN", "starting_structure": "a calculated one from the Open Quantum Materials Database"}, "values": {"sites": {"V1": {"Vzz_1e21_V_per_m2": 1.25, "asymmetry": 0.0, "isotope": "51V", "quadrupole_coupling_size_MHz": 1.57, "highest_NQR_line_MHz": 0.336}, "V2": {"Vzz_1e21_V_per_m2": 0.71, "asymmetry": 0.0, "isotope": "51V", "quadrupole_coupling_size_MHz": 0.889, "highest_NQR_line_MHz": 0.19}, "C": {"Vzz_1e21_V_per_m2": 0.44, "asymmetry": 0.0}, "Sb": {"Vzz_1e21_V_per_m2": -24.5, "asymmetry": 0.0, "Vzz_axis": "along c", "isotope": "121Sb", "quadrupole_coupling_size_MHz": 322, "highest_NQR_line_MHz": 96.6}, "S": {"Vzz_1e21_V_per_m2": 1.68, "asymmetry": 0.0, "isotope": "33S", "quadrupole_coupling_size_MHz": 2.82, "highest_NQR_line_MHz": 1.41}}}, "ground_state": {"method": "r²SCAN", "program": "dft", "energy_above_hull_meV_per_atom": 126, "magnetic_order": "antiferromagnetic", "kind_of_order_is_decided_in_this_method": false}, "notes_on_the_results": {"notes": ["By Löwdin's projections, Sb's p orbital along the axis of Vzz holds 1.36 electrons, and the two across it 1.08 each on average. These counts move charge from anions to cations, so they compare only between sites with like neighbours, and to about 0.03 electron. In our tests such counts followed large changes of a gradient, but not always those of about 10%.", "At V1, V2, C and S, a coarser mesh of k-points may change the gradient by up to a quarter, or by 0.04 × 10²¹ V/m² where it is small.", "The remaining notes are on the crystal's structure and ground state.", "The magnetic order is undecided, since the lowest states are too close to rank with confidence."]}, "run_times": {"this_property": ["r²SCAN single point with electric field gradients, 2 runs (16 atoms, spin-polarised): 36 s (768 k-points) and 38 s (1,200 k-points) on 16 vCPUs (AMD EPYC).", "r²SCAN single point (16 atoms, 900 k-points, spin-polarised): 51 s on 16 vCPUs (AMD EPYC).", "Together these used 33 vCPU-minutes."]}}